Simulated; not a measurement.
{"formula": "Rb2InBr3", "space_group": "C2/c", "property": "relaxed structure and formation energy", "method": {"name": "r²SCAN+rVV10", "program": "dft"}, "notes": ["The hull is built from a list of measured and predicted phases of these elements, in the same method. Most of those were relaxed by a learned potential and then loosely by DFT, which in a few left the potential's cell as it was.", "A label such as Br1 counts that element's sites, in the structure's order.", "The formation energy is relative to bcc Rb, fcc In and solid Br₂.", "Our list of phases has no other structure of this formula, so none was compared.", "The gap of a halide in r²SCAN+rVV10 is typically 25 to 35% too narrow, by our tests."], "caution": "Some of these results are doubtful; see the notes after them.", "structure": {"cell": {"a": 14.949, "b": 6.824, "c": 9.426, "beta": 108.25}, "sites": [["Rb", "8f", 0.1639, 0.0054, 0.0827], ["In", "4e", 0, 0.4599, 0.25], ["Br", "4e", 0, 0.8873, 0.25], ["Br", "8f", 0.1631, 0.4949, 0.5813]], "relaxed_in": "r²SCAN+rVV10", "before_relaxation": {"source": "a calculated one from the Alexandria database", "space_group": "C2/c", "cell": {"a": 15.41, "b": 6.949, "c": 9.775, "beta": 108.47}, "sites": [["Rb", "8f", 0.1667, 0.001, 0.0834], ["In", "4e", 0, 0.5042, 0.25], ["Br", "4e", 0, 0.953, 0.25], ["Br", "8f", 0.1612, 0.4989, 0.5806]]}}, "values": {"formation_energy_eV_per_atom": -1.545, "energy_above_hull_meV_per_atom": 32, "cohesive_energy_eV_per_atom": 3.0, "band_gap_eV": 3.22, "gap_is_direct": false, "least_direct_gap_eV": 3.29, "density_g_per_cm3": 3.82, "volume_Å3_per_atom": 38.05, "magnetic_order": "none", "dimensions_of_bonding": 3, "is_polar": false, "nearest_neighbours_Å": {"In–Br": 2.92, "Rb–Br": 3.4}, "neighbours": {"Rb": "6 Br (4 at 3.40 and 2 at 3.41 Å) [RbBr₆ octahedron, angles 76 to 104°]", "In": "5 Br (1 at 2.92, 2 at 3.31 and 2 at 3.32 Å) [1 more Br at 3.91 Å]", "Br1": "1 In at 2.92 Å and 4 Rb at 3.40 Å", "Br2": "2 In at 3.31 and 3.32 Å and 4 Rb (2 at 3.40 and 2 at 3.41 Å)"}, "lowest_mixture_of_other_formulas": [{"formula": "Rb3InBr6", "space_group": "Pnma", "share_of_atoms": 0.556, "formation_energy_eV_per_atom": -1.648, "structure_is_by_analogy": true}, {"formula": "RbBr", "space_group": "Pm-3m", "share_of_atoms": 0.333, "formation_energy_eV_per_atom": -1.985, "structure_is_from": "the Materials Project"}, {"formula": "In", "share_of_atoms": 0.111}], "energy_above_that_mixture_meV_per_atom": 32}, "notes_on_the_results": {"notes": ["DFT reaches this structure both by itself and after a learned potential has taken the relaxation's first steps. No distortion of lower symmetry was looked for, except any that an order of spins or orbitals brings, so the crystal may be unstable against one.", "The crystal's relaxation moved far from the starting structure.", "Through its 5 Br, In shares edges with 2 In. That count leaves out Rb.", "The RbBr in the mixture lies 3 meV per atom below its usual form, which is in space group Fm-3m (COD 9009737).", "No moments survive from a start with parallel spins.", "The band gap is indirect, from a point near k = (0.25, 0.5, 0.25) to the zone-boundary point k = (1, 0, 0). The least direct gap lies at the zone-boundary point k = (0.5, 0.5, 0). Here k is in the reciprocal axes of the conventional cell."], "on_the_method": {"known_error": "On compounds with a large volume per atom in our tests, it missed measured formation enthalpies by 0.06 eV per atom and volumes by 1.7% on average. Its competing phases and elements may have used any of our builds. Put on one zero, their energies agreed within 0.13 meV per atom in nine of ten, but about one magnetic run in fifty ended in another state."}}, "run_times": {"relaxation_and_ground_state": ["The learned potential PET-MAD, first guess at the structure, which DFT may not use (12 atoms): 15 s on 4 vCPUs (AMD EPYC).", "r²SCAN+rVV10 single point, 2 runs (12 atoms, 30 k-points, spin-polarised): 10 to 12 s each on 16 vCPUs (Intel Xeon).", "r²SCAN+rVV10 relaxation, 3 runs (12 atoms): from 9 s (15 k-points, 6 steps) to 19 s (96 k-points, 2 steps) on 16 vCPUs (Intel Xeon), summing to 39 s.", "r²SCAN+rVV10 single point with band energies, 2 runs (12 atoms, 30 k-points): 9 s (bands at 59 k-points) and 11 s (bands at 49 k-points) on 16 vCPUs.", "r²SCAN+rVV10 single point with band energies (12 atoms, 30 k-points, bands at 15 k-points): 24 s on 4 vCPUs (Intel Xeon).", "Together these used 24 vCPU-minutes."]}}